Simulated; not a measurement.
{"formula": "Sn", "space_group": "Fd-3m", "property": "the band gap in LAK, TASK, mTASK or HLE17, semilocal stand-ins for a hybrid", "method": {"name": "a meta-GGA made for gaps, starting from the crystal as relaxed in r²SCAN", "program": "VASP 6.6.1", "settings": {"functional": "mTASK"}, "run_in": "mTASK", "in_general": "Each meta-GGA is self-consistent on the ground state's structure and magnetic order, without spin–orbit coupling. In our tests against measured gaps, mean errors for s–p semiconductors and wide-gap insulators were: TASK +0.1 and −0.5 eV, mTASK +0.4 and +0.5, LAK −0.2 and −2.4, HLE17 −0.3 and −1.7, and r²SCAN −0.6 and −2.5. All were low for oxides with empty d shells, and TASK averaged −0.7 in oxides and fluorides. VASP gives the levels, and our own scripts find the band edges. Any check in GPAW calls Libxc through a wrapper of our own for LAK and HLE17, and makes some of its PAW files afresh."}, "structure": {"origin_choice": 2, "cell": {"a": 6.566}, "sites": [["Sn", "8a", 0.125, 0.125, 0.125]], "relaxed_in": "r²SCAN", "starting_structure": "a measured one from the Crystallography Open Database"}, "values": {"band_gap_in_mTASK_in_eV": 0, "excess_of_the_least_direct_gap_over_the_band_gap_in_mTASK_in_eV": null}, "notes_on_the_results": {"notes": ["Band gap in mTASK, by VASP, on the structure that r²SCAN gave: none, or under 0.05 eV, as the valence and conduction bands touch or nearly do. Both edges are at Γ. The bands cross or nearly do, for instance at Γ.", "Band gap in r²SCAN itself, by our DFT code in the ground state: none, or under 0.05 eV, as the valence and conduction bands touch or nearly do. Both edges are at Γ. The bands cross or nearly do, for instance at Γ."]}, "run_times": {"this_calculation": ["VASP, mTASK ground state and band-edge search (2 atoms, 7×7×7 k-mesh): 2.2 min on 16 vCPUs (AMD EPYC)."]}}